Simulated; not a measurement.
{"step": "Mo(CH2CCH2)* → Mo* + CH2CCH2*", "face": "Mo(321)", "about": "Part of a network of reactions for the thermal atomic layer deposition of Mo on itself. The slab was cut from the crystal at rev-vdW-DF2's lattice (a = 3.149 Å), and is 8.2 Å thick, with its lowest 45% of atoms held. It has narrow (110) terraces, between close-packed steps. In rev-vdW-DF2's tests of this slab with Cl, CO and an adatom, a finer k-mesh than the energies' moved an energy of adsorption by up to 0.02 eV (0.9%), a wider cell (where the site was the same) by 0.010 eV (0.5%), and more held layers by 0.007 eV (0.4%), where the percentages are of those energies' mean size.", "method": "Plane-wave PAW DFT in our DFT code. rev-vdW-DF2 made the structures and vibrations, from starts that learned potentials proposed, and r²SCAN+rVV10, optB88-vdW and RPBE are single points on those structures. optB88-vdW is close kin to rev-vdW-DF2, so their agreement shows little, and RPBE has no dispersion, so it binds large fragments too weakly. A star marks what is adsorbed. Each fragment is alone in its cell on a clean face, where a film that grows is crowded and rough. Energies are electronic, with no zero-point energy unless they say so. The slab is Mo66, with its lowest 30 atoms held, in a cell of 1.11 nm² by 25 Å, with a dipole correction. Its k-mesh is 2×2 shifted for structures and 3×3 for energies, which are extrapolated from a Gaussian smearing of 0.2 eV. Each energy had a search for lower electronic states. rev-vdW-DF2's also tested for a magnet, and the other methods have spin only where it found one. Wavenumbers are with the slab held still, so by the reduced mass the stretch of a bond to one of its atoms is too low, by up to about half where that atom is much the lighter. Reactants and products are each at their lowest found, and apart, from runs that aren't among those timed here. Atoms count as bonded within 1.22 times the sum of their covalent radii plus 0.1 Å, and hollows of different stacking aren't told apart.", "search": "The learned potential PET-MAD began 32 scans, and refined the lowest, which it also tried at 24 other places. Another learned potential climbed from 32 copies of the lowest tops. DFT tried 3 of the lowest paths, and a lower one may exist. Moves between sites and conformers are taken to be faster than the step. One calculator jumped between all these structures, which is the likely cause of any warning on its trajectory's energy.", "known_errors": ["Against 15 barriers of small molecules on Ru, Rh, Ir and NiAl, derived from measurements (three are those of functionals that match molecular beams, one of them RPBE), the mean absolute error was 0.41 eV (46% of the mean size) in rev-vdW-DF2, 0.50 (55%) in r²SCAN+rVV10, 0.35 (39%) in optB88-vdW and 0.16 (18%) in RPBE. On average rev-vdW-DF2 put the 7 from the gas 0.56 eV (77%) too low, the 5 splittings on the surface 0.29 eV (31%) too low and the 3 recombinations 0.28 eV (22%) too high. In rev-vdW-DF2, 29 differences between them of over 0.2 eV (0.87 on average) were 58% off, and 86% had the right sign. So rev-vdW-DF2 missed our pass mark (0.2 eV and 25%, with differences under 50% off and 85% right in sign). RPBE met it. Trends between faces are barely tested. No measured case had a halogen, a precursor or a large ligand, or was on Mo or a silicide.", "In all 26 whole reactions that were checked against tabulated enthalpies (of metal halides, carbonyls and RuO₄), all four methods put the way from the gaseous precursor to the film too far uphill, by a mean 1.6 to 1.9 eV a molecule (47% to 57% of the mean size). Their spread doesn't show this error, and how it's shared among the steps is unknown.", "A random 162 steps were searched again on PET-MAD alone, about three times as hard and from another seed. In rev-vdW-DF2 its top was over 0.1 eV lower (about 14% of a typical barrier) in 24, and that much higher in 11. Only 10 of the lower ones were converged saddles that lead to the products, and those were at most 0.5 eV lower.", "As a test of the program alone, VASP made r²SCAN+rVV10 single points on the same structures for 1099 steps of smaller fragments without spin. Its barriers differed from our DFT code's by a mean 0.004 eV (0.6% of their mean size), and by at most 0.03."], "outcome": "The top is a saddle that was converged on DFT's forces, with a negative curvature along its mode. DFT relaxations from its two sides gave the structures before and after it. Those could stop at 0.05 eV/Å, so either may be a shelf and no true minimum.", "top_above_the_reactants_eV": {"r²SCAN+rVV10": 0.9, "optB88-vdW": 0.76, "RPBE": 0.68}, "reaction_energy_eV": {"rev-vdW-DF2": 0.01, "r²SCAN+rVV10": 0.01, "optB88-vdW": 0.09, "RPBE": 0.15, "range": "0.14 eV, of values near zero (0.08 eV without RPBE)", "signs": "too near zero to tell"}, "rates": {"about": "By transition-state theory, at kT/h over the highest in free energy of the top and the two sides, with no tunnelling, diffusion or count of equivalent paths. Where two fragments meet, a constant is per site, and is to be multiplied by both coverages. The adsorbate's atoms vibrate harmonically on a rigid slab, with imaginary modes and those under 50 cm⁻¹ raised to that, which understates the entropy of what is loosely bound.", "°C": [200, 300, 400], "forward": {"rev-vdW-DF2_zero_point_change_to_the_top_eV": 0.06, "rev-vdW-DF2_prefactor_over_the_top_at_300_°C_per_s": "4.2e+12", "log10_rate_constant_per_s": {"rev-vdW-DF2": [2.9, 4.6, 5.8], "r²SCAN+rVV10": [2.4, 4.2, 5.4], "optB88-vdW": [3.8, 5.4, 6.4], "RPBE": [4.8, 6.1, 7.1], "range": [2.4, 1.9, 1.7], "range_without_RPBE": [1.4, 1.2, 1.0]}}, "backward": {"rev-vdW-DF2_zero_point_change_to_the_top_eV": 0.09, "rev-vdW-DF2_prefactor_over_the_top_at_300_°C_per_s": "4.6e+12", "log10_rate_constant_per_s": {"rev-vdW-DF2": [2.8, 4.5, 5.7], "r²SCAN+rVV10": [2.2, 4.1, 5.3], "optB88-vdW": [4.6, 6.0, 7.0], "RPBE": [6.2, 7.3, 8.1], "range": [4.0, 3.2, 2.8], "range_without_RPBE": [2.4, 1.9, 1.7]}}}, "in_rev-vdW-DF2": {"apart": {"Mo(CH2CCH2)*": "Mo to 6 Mo; C to 2 Mo; H to 1 Mo; C to 3 Mo; C to 1 Mo", "Mo*": "Mo to 6 Mo", "CH2CCH2*": "C to 3 Mo (×2); H to 1 Mo (×2); C to 2 Mo"}, "along_the_path": {"before": {"eV_against_the_top_on_the_structures_mesh": -0.82, "parting_Mo1–C6_Å": 2.56, "bonded": "Mo to 6 Mo; C to 2 Mo (×2); C to 1 Mo"}, "top": {"eV_against_the_top_on_the_structures_mesh": 0.0, "parting_Mo1–C6_Å": 3.58, "bonded": "Mo to 6 Mo; C to 2 Mo (×2); C to 1 Mo"}, "after": {"eV_against_the_top_on_the_structures_mesh": -0.47, "parting_Mo1–C6_Å": 4.97, "bonded": "Mo to 6 Mo; C to 2 Mo (×2); C to 1 Mo"}}, "at_the_top": {"bonds_to_the_slab_Å": {"Mo1–Mo(s)": [2.38, 2.52, 2.58, 3.08, 3.13, 3.33], "C2–Mo(s)": [2.31, 2.49], "C5–Mo(s)": [2.17, 2.19], "C6–Mo(s)": [2.38]}, "own_bonds_Å": {"C2–H3": 1.1, "C2–H4": 1.12, "C2–C5": 1.45, "C5–C6": 1.42, "C6–H7": 1.09, "C6–H8": 1.1}, "bader_charge_e": -0.96, "bader_charges_e": {"Mo1": -0.03, "C2": -0.33, "H3": 0.03, "H4": -0.01, "C5": -0.43, "C6": -0.22, "H7": 0.03, "H8": 0.01}, "work_function_eV": {"clean": 4.45, "with_it": 4.37}, "d_band_centre_of_the_bonded_atoms_when_clean_eV": -0.19, "largest_move_of_a_slab_atom_Å": 0.23, "wavenumbers_cm-1": "55i 96 121 183 208 236 283 338 437 545 655 723 826 929 944 966 1132 1256 1368 1430 2677 2951 2960 3090", "structure_Å": "Mo1 0.00 0.00 0.68; C2 -0.49 -4.80 1.63; H3 -1.26 -4.44 2.32; H4 -0.60 -5.91 1.45; C5 0.88 -4.32 1.74; C6 1.06 -3.02 2.28; H7 2.05 -2.56 2.29; H8 0.36 -2.65 3.05; Mo(s) -1.89 1.28 -1.40; Mo(s) 0.09 -0.62 -1.61; Mo(s) 3.02 -0.01 -0.71; Mo(s) 1.09 1.88 -0.71; Mo(s) -2.02 -1.39 0.09; Mo(s) -0.01 -3.09 0.16; Mo(s) -0.91 -5.58 -0.70; Mo(s) 2.05 -5.13 0.11"}}, "run_times": ["a search for a fragment's poses with the learned potential PET-MAD (74 atoms): 461 s on 16 vCPUs (AMD EPYC).", "a search for a step's saddles with the learned potential PET-MAD (74 atoms): 1,310 s on 16 vCPUs (AMD EPYC).", "rev-vdW-DF2 search for a saddle and its ends in our DFT code, with the learned potential PET-MAD choosing the steps, 2 runs (74 atoms): 175 to 865 s each on 16 vCPUs (AMD EPYC).", "rev-vdW-DF2 relaxation of a slab in our DFT code (66 atoms): 29 s on 16 vCPUs (AMD EPYC).", "rev-vdW-DF2 single point on a slab in our DFT code, with a search for lower electronic states, 3 runs (66 to 74 atoms): 16 to 358 s each on 16 vCPUs (AMD EPYC).", "r²SCAN+rVV10 single point on a slab in our DFT code, with a search for lower electronic states, 2 runs (66 to 74 atoms): 117 to 240 s each on 16 vCPUs (AMD EPYC).", "optB88-vdW single point on a slab in our DFT code, with a search for lower electronic states, 2 runs (66 to 74 atoms): 36 to 52 s each on 16 vCPUs (AMD EPYC).", "RPBE single point on a slab in our DFT code, with a search for lower electronic states, 2 runs (66 to 74 atoms): 34 to 160 s each on 16 vCPUs (AMD EPYC, Intel Xeon).", "searches for saddles and their ends with a learned potential, and not DFT (74 atoms): 41 s on one shared H100.", "rev-vdW-DF2 force constants of an adsorbate by finite differences in our DFT code, 2 runs (74 atoms): 417 to 741 s each on 16 vCPUs (AMD EPYC)."]}